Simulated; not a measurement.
{"formula": "Ba4AsPCl2", "space_group": "P2/m", "property": "band gap", "method": {"name": "HSE06, without phonons or spin–orbit coupling, but for the values that name the coupling", "program": "dft", "known_error": "In our tests on 150 semiconductors to which it gave 1 to 4 eV, HSE06 missed the measured gap by 0.3 eV on average, and was up to about 1 eV too narrow in ionic ones."}, "notes": ["Coordinates of k are in the reciprocal axes of the conventional cell."], "values": {"band_gap_eV": 1.71, "gap_type": "direct", "valence_top_at": "Γ", "conduction_bottom_at": "Γ", "least_direct_gap_eV": 1.71, "band_gap_with_spin_orbit_eV": 1.69}, "structure": {"cell": {"a": 8.116, "b": 4.685, "c": 7.911, "beta": 110}, "sites": [["Ba", "2m", 0.2603, 0, 0.7716], ["Ba", "2n", 0.2466, 0.5, 0.2298], ["As", "1a", 0, 0, 0], ["P", "1e", 0.5, 0.5, 0], ["Cl", "1f", 0, 0.5, 0.5], ["Cl", "1g", 0.5, 0, 0.5]], "relaxed_in": "r²SCAN+rVV10", "starting_structure": "a calculated one from the Alexandria database"}, "ground_state": {"method": "r²SCAN+rVV10", "program": "dft", "energy_above_hull_meV_per_atom": 1, "band_gap_eV": 1.26, "magnetic_order": "none"}, "notes_on_the_results": {"notes": ["The conduction bands are as low at the zone-boundary point k = (0.5, 0.5, −0.5), to within 0.01 eV.", "The gap with spin–orbit coupling is HSE06's, less the 0.02 eV that the coupling takes from the gap in r²SCAN on this structure."]}, "run_times": {"this_property": ["HSE06 single point with band energies (8 atoms, 54 k-points, bands at 7 k-points): 26 s on 16 vCPUs (Intel Xeon).", "r²SCAN single point, 2 runs (8 atoms): 6 s (32 k-points) and 18 s (128 k-points) on 4 vCPUs (Intel Xeon).", "r²SCAN single point with band energies (8 atoms, 32 k-points, bands at 96 k-points): 10 s on 16 vCPUs (Intel Xeon).", "r²SCAN single point with band energies (8 atoms, 32 k-points, bands at 22 k-points): 11 s on 4 vCPUs (Intel Xeon).", "r²SCAN+SOC single point with band energies (8 atoms, 32 k-points, with a search for the band edges over many further k-points): 13 s on 16 vCPUs (Intel Xeon).", "Together these used 15 vCPU-minutes.", "Of these, the runs added for a study of the band edges with spin–orbit coupling (methods run: r²SCAN, r²SCAN+SOC) used 8.5 vCPU-minutes.", "A calculation may also rest on runs that weren't added for it."]}}